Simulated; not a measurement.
{"formula": "AgInTeSe", "space_group": "I2_12_12_1", "property": "effective masses", "method": {"name": "r²SCAN+rVV10 without spin–orbit coupling or phonons, as the bare bands' conductivity masses, averaged over each edge's carriers at 300 K", "program": "The DFT code and BoltzTraP2 26.3.1"}, "notes": ["A carrier's mass is the harmonic mean over directions.", "The distance to the next band is the least at one k-point, among the states within 0.1 eV of the edge.", "A density-of-states mass gives the effective density of states at 300 K, and can lie under the conductivity mass where a band isn't parabolic.", "Spin–orbit coupling on its heavy atoms can change the masses markedly.", "The remaining notes are on the crystal's structure and ground state.", "The ground state's two gaps alone don't show whether spin–orbit coupling has inverted the bands.", "r²SCAN+rVV10 puts Cu's and Ag's filled d levels too high, so such a compound's gap is typically 0.6 to 1.1 eV too narrow, and can close.", "With spin–orbit coupling a gap in r²SCAN+rVV10 is usually too narrow, unless the bands are inverted, so it needn't be nearer the real one than the gap without."], "caution": "Some of these results are doubtful; see the notes after them.", "structure": {"cell": {"a": 6.239, "b": 6.37, "c": 12.242}, "sites": [["Ag", "4c", 0, 0.25, 0.1101], ["In", "4c", 0, 0.25, 0.6203], ["Te", "4a", 0.7618, 0, 0.25], ["Se", "4b", 0.25, 0.9871, 0]], "relaxed_in": "r²SCAN+rVV10", "starting_structure": "a calculated one from the Materials Project"}, "values": {"electron_mass_mₑ": 0.074, "electron_masses_by_direction_mₑ": {"along c": 0.069, "along a": 0.071, "along b": 0.084}, "electron_density_of_states_mass_mₑ": 0.067, "effective_density_of_conduction_states_at_300_K_per_cm3": 4.3e+17, "conduction_bottom_at": "Γ", "distance_to_the_next_conduction_band_eV": 1.97, "hole_mass_mₑ": 0.62, "hole_masses_by_direction_mₑ": {"along c": 0.57, "along a": 0.59, "along b": 0.7}, "hole_density_of_states_mass_mₑ": 0.84, "effective_density_of_valence_states_at_300_K_per_cm3": 1.9e+19, "valence_top_at": "Γ", "distance_to_the_next_valence_band_eV": 0.01}, "ground_state": {"method": "r²SCAN+rVV10", "program": "dft", "energy_above_hull_meV_per_atom": 11, "magnetic_order": "none"}, "notes_on_the_results": {"notes": ["The gap of these bands, 0.46 eV, is well under HSE06's with spin–orbit coupling, 0.77, so a light band's mass is probably too light."], "on_the_method": {"known_error": "These bands' gap is far from HSE06's, which our tests don't cover, and a light band's mass can then be off by a factor of two or more."}}, "run_times": {"this_property": ["r²SCAN+rVV10 single point with band energies (8 atoms, 96 k-points, bands at 48 k-points): 22 s on 4 vCPUs (AMD EPYC).", "r²SCAN+rVV10 single point with band energies, 5 runs (8 atoms, 96 k-points): from 18 s (bands at 166 k-points) to 30 s (bands at 320 k-points) on 16 vCPUs (AMD EPYC), summing to 1.9 min.", "BoltzTraP2, band interpolation and Boltzmann transport (8 atoms, 4 bands, 656 irreducible k-points): 20 s on 4 vCPUs (Intel Xeon).", "Together these used 33 vCPU-minutes."]}}